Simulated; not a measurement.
{"formula": "Ba2SrZn3F12", "space_group": "R-3m", "property": "relaxed structure and formation energy", "method": {"name": "r²SCAN", "program": "dft", "known_error": "On oxides and halides in our tests, it missed measured formation enthalpies by 0.07 eV per atom and volumes by 1% on average. Its competing phases and elements may have used any of our builds. Put on one zero, their energies agreed within 0.13 meV per atom in nine of ten, but about one magnetic run in fifty ended in another state."}, "notes": ["A learned potential took the relaxation's first steps, and DFT finished it. No distortion of lower symmetry was looked for, except any that an order of spins or orbitals brings, so the crystal may be unstable against one.", "The hull is built from a list of measured and predicted phases of these elements, in the same method. Most of those were relaxed by a learned potential and then loosely by DFT, which in a few left the potential's cell as it was.", "A label such as F1 counts that element's sites, in the structure's order.", "The formation energy is relative to bcc Ba, fcc Sr (ferromagnetic in r²SCAN, unlike the real metal; the moments lower that metal by about 8 meV per Sr atom), hcp Zn and F₂ molecules.", "Our list of phases has no other structure of this formula, so none was compared.", "The gap of a halide in r²SCAN is typically 25 to 35% too narrow, by our tests."], "values": {"formation_energy_eV_per_atom": -3.348, "energy_above_hull_meV_per_atom": 70, "cohesive_energy_eV_per_atom": 4.51, "band_gap_eV": 5.31, "gap_is_direct": true, "least_direct_gap_eV": 5.31, "density_g_per_cm3": 4.99, "volume_Å3_per_atom": 14.53, "magnetic_order": "none", "dimensions_of_bonding": 3, "is_polar": false, "nearest_neighbours_Å": {"Zn–F": 2.01, "Ba–F": 2.5, "Sr–F": 2.58}, "neighbours": {"Ba": "6 F (3 at 2.50 and 3 at 2.86 Å) [distorted BaF₆ trigonal prism; 3 more F at 3.45 Å]", "Sr": "12 F (6 at 2.58 and 6 at 2.89 Å) [distorted SrF₁₂ icosahedron]", "Zn": "6 F (4 at 2.01 and 2 at 2.02 Å) [ZnF₆ octahedron, angles 82 to 98°]", "F1": "2 Zn at 2.01 Å (131° apart), 1 Ba at 2.86 Å and 1 Sr at 2.89 Å", "F2": "1 Zn at 2.02 Å, 1 Ba at 2.50 Å and 1 Sr at 2.58 Å"}, "shortest_distances_of_other_pairs_Å": {"Sr–Zn": 3.52, "Zn–Zn": 3.66, "Ba–Ba": 3.76}, "lowest_mixture_of_other_formulas": [{"formula": "Ba2Zn3F10", "space_group": "C2/m", "share_of_atoms": 0.833, "formation_energy_eV_per_atom": -3.253, "structure_is_from": "the Materials Project"}, {"formula": "SrF2", "space_group": "Fm-3m", "share_of_atoms": 0.167, "formation_energy_eV_per_atom": -4.24, "structure_is_from": "the Materials Project"}], "energy_above_that_mixture_meV_per_atom": 70}, "structure": {"cell": {"a": 7.326, "c": 16.878}, "sites": [["Ba", "6c", 0, 0, 0.3885], ["Sr", "3a", 0, 0, 0], ["Zn", "9d", 0.5, 0, 0.5], ["F", "18h", 0.1363, 0.8637, 0.1372], ["F", "18h", 0.141, 0.859, 0.7153]], "relaxed_in": "r²SCAN", "before_relaxation": {"source": "a calculated one from the Alexandria database", "space_group": "R-3m", "cell": {"a": 7.447, "c": 17.259}, "sites": [["Ba", "6c", 0, 0, 0.3863], ["Sr", "3a", 0, 0, 0], ["Zn", "9d", 0.5, 0, 0.5], ["F", "18h", 0.137, 0.863, 0.1376], ["F", "18h", 0.1422, 0.8578, 0.7151]]}}, "notes_on_the_results": {"notes": ["Through its 6 F, Ba shares edges with 3 Sr, and corners with 9 Zn. Through its 12 F, Sr shares faces with 6 Zn, and edges with 6 Ba. Through its 6 F, Zn shares faces with 2 Sr, and corners with 6 Ba and 4 Zn (Zn–F–Zn 131°).", "No moments survive from a start with parallel spins.", "The band gap is direct, at Γ. The valence bands are as high at the zone-boundary point k = (0, 0, 1.5), to within 0.01 eV. Here k is in the reciprocal axes of the conventional cell."]}, "run_times": {"relaxation_and_ground_state": ["The learned potential PET-MAD, first guess at the structure, which DFT may not use (18 atoms): 12 s on 4 vCPUs (AMD EPYC).", "r²SCAN single point, 2 runs (18 atoms): 17 s (175 k-points) and 19 s (50 k-points, spin-polarised) on 4 vCPUs (AMD EPYC).", "r²SCAN relaxation (18 atoms, 50 k-points, 5 steps): 16 s on 4 vCPUs (AMD EPYC).", "r²SCAN single point with band energies, 2 runs (18 atoms, 50 k-points): 11 s (bands at 6 k-points) and 19 s (bands at 33 k-points) on 4 vCPUs (AMD EPYC).", "Together these used 6.3 vCPU-minutes."]}}